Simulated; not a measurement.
{"material": "amorphous Al₇₅Zr₂₅ oxide", "family": "silicate glasses and oxynitrides", "design": {"base": "Al", "second": "Zr", "second_percent": 25, "third": null, "third_percent": 0, "fourth": null, "fourth_percent": 0, "nitrogen": 0}, "nominal_atomic_percent": {"Al": 28.57, "O": 61.9, "Zr": 9.52}, "method": "One cell of this glass, which learned potentials quenched from the melt and DFT then relaxed. One cell's values scatter about the glass's. Springs kept the hot anions from pairing. So fast a quench leaves more disorder than a real glass has, and the composition may really crystallise or unmix. VASP then calculated the cells in r²SCAN+rVV10 at one k-point, without spin. A cell counts as relaxed if no force is over 0.15 eV/Å. A learned potential proposes how the ions follow a strain or a field, and directions in which it slides are pinned. That can leave one cell's modulus a fifth too high. The moduli are Voigt's averages, an upper bound. Neighbours are counted within 1.32 times the cation's usual distance to its three nearest anions, and their means are over the cations. The mean bond length averages each kind of bond's median. The formation energy is from the elements' crystals and molecules, whose runs had their own cutoff and k-meshes, with no correction. The electrons' responses are plain r²SCAN's. The spectrum is of independent electrons on a finer mesh, with the empty bands raised by HSE06's shift. Tauc's line is fitted where α is 30,000 to 200,000 per cm, and no gap is given where it ends well below the cells' lowest transitions. The index is at 633 nm, from ε∞ in a finite field, with that spectrum's dispersion.", "check_against_measurements": {"summary": "Against measurements on dense films and bulk glasses of oxides and oxynitrides, this method's mean error, and its root-mean-square error in a change, were: density 1% low and 5% (45 cases); Young's modulus 18% low and 21% (29 cases); index 1% high and 3% (34 cases); dielectric constant κ 3% low and 37% (76 cases); Tauc gap 13% low and 23% (31 cases, and 1 with no value). Over amorphous materials of all sorts, they were 1% high and 2% for 50 bond lengths, and 1% high and 13% for 53 coordination numbers. No formation energy or thermal conductivity was compared.", "properties": {"density": {"bar": "met", "least_change_taken_as_resolved": "12%"}, "Young's modulus": {"bar": "missed, with an error in a change of 21% (23% among films), against a bar of 11% and 64% for predicting no change", "least_change_taken_as_resolved": "26%"}, "refractive index": {"bar": "missed, with an error in a change of 4.1% among films, against a bar of 3.5% and 19% for predicting no change", "least_change_taken_as_resolved": "7%"}, "dielectric constant κ": {"bar": "missed, with an error in a change of 37% (45% among films), against a bar of 15% and 90% for predicting no change", "least_change_taken_as_resolved": "57%"}, "Tauc gap": {"bar": "missed, with an error in a change of 23%, against a bar of 9% and 39% for predicting no change", "least_change_taken_as_resolved": "26%"}, "mean bond length": {"bar": "missed, with an error in a change of 2.7% among films, against a bar of 2% and 22% for predicting no change", "least_change_taken_as_resolved": "4%"}, "mean coordination number": {"bar": "missed, with an error in a change of 13% (15% among films), against a bar of 10% and 69% for predicting no change", "least_change_taken_as_resolved": "17%"}}}, "atoms_in_the_cell": {"Al": 28, "O": 60, "Zr": 9}, "density_g_per_cm3": 3.766, "youngs_modulus_gpa": 134.827, "mean_coordination": 4.784, "mean_bond_length_angstrom": 1.899, "formation_energy_ev_per_atom": -3.313, "bulk_modulus_gpa": 114.003, "shear_modulus_gpa": 51.741, "failures": [], "structure_from_the_learned_potential": {"cubic_cell_side_angstrom": 10.39, "positions_angstrom": {"Al": [[0.369, 7.33, 1.775], [5.783, 8.196, 7.383], [6.275, 0.554, 0.93], [8.347, 7.203, 3.18], [1.024, 8.083, 5.258], [3.496, 0.138, 1.402], [5.273, 6.066, 9.792], [2.173, 8.149, 9.846], [8.342, 8.862, 5.421], [10.014, 3.406, 4.341], [8.644, 5.671, 6.084], [1.266, 2.502, 9.982], [10.213, 10.006, 0.855], [4.879, 8.46, 0.462], [3.866, 7.518, 4.889], [2.59, 5.49, 0.277], [3.637, 3.389, 8.061], [5.804, 9.36, 3.448], [5.608, 5.519, 6.231], [8.326, 0.609, 3.394], [0.282, 3.577, 7.306], [10.045, 0.808, 5.905], [0.77, 1.22, 2.754], [0.077, 9.302, 7.781], [0.39, 6.543, 8.04], [1.453, 5.904, 3.389], [0.036, 4.067, 1.511], [7.885, 5.024, 0.811]], "O": [[1.244, 7.025, 6.601], [6.345, 9.423, 0.034], [10.221, 5.6, 2.341], [8.927, 10.068, 10.069], [0.691, 7.531, 3.62], [5.132, 7.628, 3.686], [7.453, 5.768, 2.507], [4.012, 4.597, 9.401], [4.857, 9.668, 7.686], [6.189, 7.321, 8.855], [1.017, 4.632, 4.603], [6.944, 1.912, 0.062], [5.656, 5.03, 4.542], [2.814, 2.161, 9.274], [9.583, 7.906, 8.418], [8.439, 0.298, 5.144], [0.714, 1.176, 0.607], [1.467, 4.027, 0.443], [10.335, 2.832, 8.857], [10.198, 9.181, 5.968], [1.684, 9.199, 8.487], [4.986, 10.234, 4.805], [9.06, 7.983, 1.684], [8.649, 4.481, 4.805], [9.748, 0.14, 2.459], [8.584, 6.263, 10.215], [6.763, 0.423, 2.612], [8.942, 3.636, 0.74], [4.635, 1.369, 0.942], [4.808, 7.138, 6.347], [6.424, 4.727, 10.205], [9.899, 0.541, 7.709], [8.784, 7.111, 5.019], [1.449, 6.465, 9.462], [2.324, 0.637, 6.644], [3.976, 4.847, 1.416], [3.312, 2.503, 4.544], [7.491, 1.604, 7.782], [9.879, 5.17, 7.323], [3.749, 7.17, 10.05], [4.372, 4.438, 6.779], [7.137, 9.058, 6.696], [5.994, 3.657, 2.271], [2.399, 0.537, 2.633], [7.143, 5.707, 6.89], [6.251, 2.282, 5.287], [3.137, 5.989, 4.213], [4.663, 9.371, 2.021], [5.778, 6.989, 0.986], [8.629, 2.345, 3.56], [2.649, 8.757, 4.961], [3.393, 9.599, 10.277], [10.121, 2.616, 5.962], [0.968, 8.67, 0.722], [0.826, 0.823, 4.517], [4.634, 1.875, 7.653], [2.042, 3.719, 7.194], [0.526, 2.958, 2.795], [2.006, 6.445, 1.713], [7.499, 8.72, 3.771]], "Zr": [[3.272, 0.32, 8.306], [8.656, 1.619, 9.281], [2.899, 4.174, 5.339], [2.939, 0.51, 4.766], [6.129, 0.819, 6.588], [5.273, 5.835, 2.663], [7.016, 3.481, 4.019], [8.018, 8.036, 9.917], [5.149, 3.303, 0.52]]}}, "structure_relaxed_by_dft": {"cubic_cell_side_angstrom": 10.38, "positions_angstrom": {"Al": [[0.356, 7.325, 1.775], [5.771, 8.193, 7.383], [6.27, 0.56, 0.919], [8.333, 7.189, 3.181], [1.024, 8.084, 5.253], [3.49, 0.127, 1.406], [5.262, 6.051, 9.787], [2.169, 8.135, 9.839], [8.332, 8.853, 5.418], [10.01, 3.403, 4.339], [8.65, 5.663, 6.074], [1.275, 2.499, 9.982], [10.204, 10.0, 0.849], [4.884, 8.448, 0.453], [3.871, 7.523, 4.888], [2.583, 5.489, 0.278], [3.638, 3.383, 8.049], [5.801, 9.353, 3.438], [5.62, 5.51, 6.236], [8.318, 0.605, 3.391], [0.295, 3.567, 7.296], [10.035, 0.805, 5.902], [0.779, 1.215, 2.749], [0.072, 9.296, 7.779], [0.393, 6.532, 8.029], [1.444, 5.902, 3.388], [0.032, 4.063, 1.515], [7.874, 5.01, 0.809]], "O": [[1.244, 7.022, 6.591], [6.344, 9.417, 0.026], [10.198, 5.595, 2.346], [8.915, 10.061, 10.058], [0.684, 7.536, 3.616], [5.138, 7.627, 3.688], [7.439, 5.749, 2.508], [4.009, 4.594, 9.393], [4.84, 9.66, 7.669], [6.17, 7.312, 8.854], [1.029, 4.624, 4.597], [6.923, 1.917, 0.041], [5.642, 5.025, 4.545], [2.824, 2.17, 9.275], [9.575, 7.893, 8.408], [8.426, 0.296, 5.143], [0.742, 1.169, 0.623], [1.458, 4.028, 0.445], [10.341, 2.824, 8.849], [10.185, 9.176, 5.968], [1.678, 9.19, 8.484], [4.989, 10.226, 4.796], [9.034, 7.969, 1.678], [8.648, 4.487, 4.786], [9.739, 0.139, 2.453], [8.584, 6.242, 10.2], [6.759, 0.425, 2.6], [8.931, 3.619, 0.746], [4.628, 1.358, 0.946], [4.813, 7.126, 6.341], [6.413, 4.717, 10.204], [9.874, 0.54, 7.703], [8.775, 7.107, 5.018], [1.448, 6.454, 9.447], [2.297, 0.642, 6.647], [3.961, 4.853, 1.416], [3.316, 2.505, 4.541], [7.483, 1.631, 7.76], [9.884, 5.159, 7.307], [3.738, 7.159, 10.054], [4.384, 4.433, 6.784], [7.13, 9.05, 6.698], [5.963, 3.65, 2.27], [2.408, 0.528, 2.648], [7.156, 5.689, 6.892], [6.24, 2.289, 5.274], [3.134, 6.004, 4.197], [4.663, 9.353, 2.012], [5.777, 6.978, 0.986], [8.626, 2.339, 3.56], [2.649, 8.755, 4.962], [3.388, 9.586, 10.264], [10.107, 2.61, 5.959], [0.955, 8.656, 0.715], [0.818, 0.818, 4.512], [4.624, 1.869, 7.638], [2.05, 3.715, 7.178], [0.53, 2.952, 2.792], [1.988, 6.441, 1.711], [7.494, 8.716, 3.764]], "Zr": [[3.263, 0.321, 8.307], [8.644, 1.629, 9.262], [2.922, 4.188, 5.328], [2.935, 0.517, 4.773], [6.127, 0.822, 6.57], [5.257, 5.834, 2.663], [7.012, 3.48, 3.997], [8.015, 8.022, 9.917], [5.121, 3.294, 0.511]]}}, "run_times": ["melt and quench on the learned potential PET-MAD-S 1.6 (with VASP's single points, to correct its pressure), 5 runs (97 to 100 atoms): 5,028 to 6,593 s each on 4 vCPUs (AMD EPYC, Intel Xeon).", "r²SCAN+rVV10 relaxation in VASP, 6 runs (97 to 100 atoms): 189 to 270 s each on 16 vCPUs (AMD EPYC, Intel Xeon).", "r²SCAN response to a field in VASP, 4 runs (97 to 100 atoms): 802 to 1,256 s each on 16 vCPUs (AMD EPYC, Intel Xeon).", "r²SCAN+rVV10 force constants in VASP, 4 runs (97 to 100 atoms): 506 to 640 s each on 16 vCPUs (AMD EPYC).", "r²SCAN+rVV10 elastic constants in VASP, 6 runs (97 to 100 atoms): 415 to 946 s each on 16 vCPUs (AMD EPYC).", "HSE06 levels in VASP, 4 runs (97 to 100 atoms): 109 to 171 s each on 16 vCPUs (AMD EPYC, Intel Xeon).", "r²SCAN optical spectrum in VASP, 4 runs (97 to 100 atoms): 413 to 629 s each on 16 vCPUs (AMD EPYC, Intel Xeon).", "melt and quench on the learned potential PET-MAD-S 1.6 (100 atoms): 10,205 s on 4 vCPUs (AMD EPYC)."]}